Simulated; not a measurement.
{"formula": "GdNiP", "space_group": "P6_3/mmc", "property": "electric field gradients and quadrupole couplings", "method": {"name": "r²SCAN", "program": "our DFT code", "known_error": "In our tests on 74 crystals, none a known magnet or with a U, 83 quadrupole couplings lay typically 10% from the measured ones, but small ones can be far off, and in four salts with nearly degenerate d orbitals Fe's Mössbauer splittings were mostly 1.6 to 3 times too large."}, "notes": ["The gradients are for atoms at rest. Vzz is the tensor's principal value of largest size. A coupling is the size of eQVzz/h, for the isotope's tabulated quadrupole moment Q (Stone, IAEA, INDC(NDS)-0833, 2021). A site's number counts its element's sites in the structure's order.", "Spin–orbit coupling is left out, which can move the gradients at and beside Gd. In our tests it moved some heavy elements' by next to nothing, and Bi's in Bi₂Se₃ by over half.", "The gradient at Ni is less sure than the known error says. In our repeats of gradients over 0.3 × 10²¹ V/m² that passed our other checks, our DFT code's and VASP's sizes differed by over a quarter at 17 of 48 sites of Ni and 12 of 44 of Ir, against 4% of all others.", "The gradient at Gd1 and Gd2 is less sure than the known error says: in our tests on three metals, Gd's was 0.4 to 1.6 times the measured one.", "The gradients are those of the magnetic state, whose order, uneven filling of the orbitals or slight distortion can give a site a gradient or an asymmetry that the structure's symmetry forbids. Where it makes a site's atoms differ, the largest is given. An NQR line leaves out the hyperfine field of that order, which would split it.", "The remaining notes are on the crystal's structure and ground state.", "r²SCAN can choose the wrong magnetic order in a metal."], "caution": "Some of these results are doubtful; see the notes after them.", "structure": {"cell": {"a": 3.887, "c": 15.821}, "sites": [["Gd", "2a", 0, 0, 0], ["Gd", "2b", 0, 0, 0.25], ["Ni", "4f", "1/3", "2/3", 0.1259], ["P", "4f", "1/3", "2/3", 0.624]], "relaxed_in": "r²SCAN", "starting_structure": "a calculated one from the Open Quantum Materials Database"}, "values": {"sites": {"Gd1": {"Vzz_1e21_V_per_m2": -3.01, "asymmetry": 0.0, "Vzz_axis": "along c", "isotope": "155Gd", "quadrupole_coupling_size_MHz": 92.6, "highest_NQR_line_MHz": 46.3}, "Gd2": {"Vzz_1e21_V_per_m2": -2.59, "asymmetry": 0.0, "Vzz_axis": "along c", "isotope": "155Gd", "quadrupole_coupling_size_MHz": 79.5, "highest_NQR_line_MHz": 39.7}, "Ni": {"Vzz_1e21_V_per_m2": 5.15, "asymmetry": 0.0, "isotope": "61Ni", "quadrupole_coupling_size_MHz": 20.2, "highest_NQR_line_MHz": 10.1}, "P": {"Vzz_1e21_V_per_m2": -0.6, "asymmetry": 0.0}}}, "ground_state": {"method": "r²SCAN", "program": "our DFT code", "energy_above_hull_meV_per_atom": 0, "magnetic_order": "ferromagnetic"}, "notes_on_the_results": {"notes": ["At Gd2, a coarser mesh of k-points changes the gradient by 5%.", "At Ni and P, a coarser mesh of k-points may change the gradient by up to a quarter, or by 0.04 × 10²¹ V/m² where it is small."]}, "run_times": {"this_property": ["Our DFT code, r²SCAN single point with electric field gradients, 2 runs (12 atoms, spin-polarised): 36 s (676 k-points) and 39 s (1,024 k-points) on 16 vCPUs (AMD EPYC)."]}}